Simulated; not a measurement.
{"formula": "HgGa4As4S", "space_group": "R3m", "property": "infrared spectrum", "method": {"name": "r²SCAN, from the harmonic vibrations at Γ and the Born charges", "program": "dft", "known_error": "In our tests of r²SCAN on 200 measured infrared and Raman lines of 41 crystals, half of the frequencies were within 1.6% and nine in ten within 7%, soft ones worst, but no intensity was compared with a measurement."}, "notes": ["By symmetry, the optical modes are 9A1 + 9E, seen in both Raman and infrared spectra.", "Only a few kinds of bond are examined in naming a mode's motion, so it may also stretch others.", "The lines are at their harmonic, transverse frequencies. Stability away from Γ wasn't calculated. Intensities are areas, averaged over directions and for a mole of the formula as it's written. A relative one has the largest as 100. Brackets give the direction of the field that is absorbed. Only the main shares of the kinetic energy are given.", "The values leave out spin–orbit coupling."], "caution": "The crystal's structure or ground state is in some doubt; see the notes after the results.", "structure": {"cell": {"a": 4.024, "c": 49.834}, "sites": [["Hg", "3a", 0, 0, 0], ["Ga", "3a", 0, 0, 0.1982], ["Ga", "3a", 0, 0, 0.4004], ["Ga", "3a", 0, 0, 0.5968], ["Ga", "3a", 0, 0, 0.7993], ["As", "3a", 0, 0, 0.0511], ["As", "3a", 0, 0, 0.2475], ["As", "3a", 0, 0, 0.4497], ["As", "3a", 0, 0, 0.8486], ["S", "3a", 0, 0, 0.6426]], "relaxed_in": "r²SCAN", "starting_structure": "a calculated one, made by putting other elements into a structure from the Materials Project or the Crystallography Open Database and relaxing it with the learned potential PET-OMat"}, "values": {"infrared_active_lines": 18, "strongest_line_cm-1": 262, "its_intensity_km_per_mol": 1046, "total_intensity_km_per_mol": 2566, "highest_polar_longitudinal_frequency_cm-1": 373, "lines": [{"frequency_cm-1": 26, "symmetry": "E (⊥ c)", "relative_intensity": 0, "raman_active": true, "kinetic_energy": "Hg 68%"}, {"frequency_cm-1": 42, "symmetry": "E (⊥ c)", "relative_intensity": 0, "raman_active": true, "kinetic_energy": "As 50%, Ga 49%"}, {"frequency_cm-1": 53, "symmetry": "E (⊥ c)", "relative_intensity": 0, "raman_active": true, "kinetic_energy": "Ga 50%, As 49%"}, {"frequency_cm-1": 62, "symmetry": "E (⊥ c)", "relative_intensity": 0, "raman_active": true, "kinetic_energy": "Ga 51%, As 49%"}, {"frequency_cm-1": 86, "symmetry": "A1 (∥ c)", "relative_intensity": 0, "raman_active": true, "kinetic_energy": "Hg 48%, As 31%, Ga 21%"}, {"frequency_cm-1": 106, "symmetry": "A1 (∥ c)", "relative_intensity": 0, "raman_active": true, "kinetic_energy": "Ga 50%, As 41%"}, {"frequency_cm-1": 159, "symmetry": "A1 (∥ c)", "relative_intensity": 2, "raman_active": true, "kinetic_energy": "Ga 47%, As 31%, Hg 17%"}, {"frequency_cm-1": 183, "symmetry": "E (⊥ c)", "relative_intensity": 40, "raman_active": true, "kinetic_energy": "S 92%"}, {"frequency_cm-1": 195, "symmetry": "A1 (∥ c)", "relative_intensity": 0, "raman_active": true, "kinetic_energy": "Ga 69%, As 23%"}, {"frequency_cm-1": 222, "symmetry": "A1 (∥ c)", "relative_intensity": 2, "raman_active": true, "kinetic_energy": "As 88%"}, {"frequency_cm-1": 251, "symmetry": "A1 (∥ c)", "relative_intensity": 6, "raman_active": true, "kinetic_energy": "As 51%, Ga 48%"}, {"frequency_cm-1": 255, "symmetry": "E (⊥ c)", "relative_intensity": 0, "raman_active": true, "kinetic_energy": "As 51%, Ga 49%"}, {"frequency_cm-1": 257, "symmetry": "E (⊥ c)", "relative_intensity": 1, "raman_active": true, "kinetic_energy": "As 50%, Ga 50%"}, {"frequency_cm-1": 260, "symmetry": "E (⊥ c)", "relative_intensity": 0, "raman_active": true, "kinetic_energy": "Ga 50%, As 49%"}, {"frequency_cm-1": 262, "symmetry": "E (⊥ c)", "relative_intensity": 100, "raman_active": true, "kinetic_energy": "Ga 51%, As 49%"}, {"frequency_cm-1": 266, "symmetry": "A1 (∥ c)", "relative_intensity": 30, "raman_active": true, "kinetic_energy": "Ga 51%, As 47%"}, {"frequency_cm-1": 270, "symmetry": "A1 (∥ c)", "relative_intensity": 10, "raman_active": true, "kinetic_energy": "Ga 51%, As 49%"}, {"frequency_cm-1": 356, "symmetry": "A1 (∥ c)", "relative_intensity": 52, "raman_active": true, "kinetic_energy": "S 73%, Ga 25%", "motion": "stretches Ga–S"}]}, "ground_state": {"method": "r²SCAN", "program": "dft", "energy_above_hull_meV_per_atom": 13, "magnetic_order": "none"}, "notes_on_the_results": {"notes": ["The Born charges, as means over directions and each element's atoms, are 2.46 for Hg, 2.24 for Ga, −2.08 for As and −3.08 for S. A line's dipole needn't follow from the mean Born charges, since their principal values run from 1.77 to 3.09 for Ga, from −2.29 to −1.26 for As and from −4.32 to −2.46 for S.", "The remaining notes are on the crystal's structure and ground state.", "Without spin–orbit coupling, a narrow gap in r²SCAN of a compound of Sb, Te, Hg or Tl can be too wide as well as too narrow."]}, "run_times": {"this_property": ["r²SCAN DFPT Γ-point phonons, permittivity and Born charges with their ground state (10 atoms, 196 k-points, further k-points of its own for the field's response): 2.8 min on 16 vCPUs (AMD EPYC)."]}}